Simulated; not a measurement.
{"film": "amorphous In–Zn oxide (In:Zn = 1:3)", "defect": "an oxygen vacancy", "series": "Oxygen vacancies in amorphous In–Zn oxide (In:Zn = 1:3), from site to site", "method": "Plane-wave PAW DFT in our DFT code, at the one k-point (¼, ¼, ¼) and at the film's own fixed lattice. r²SCAN found the structures, with the middle of a smooth cutoff at 330 eV in the searches and then at 540 eV. HSE06, DD-PBE0 and HISS are single points at those structures, at 510 eV. DD-PBE0 has 1/ε∞ = 0.252 of exact exchange, by the film's calculated ε∞, and HISS is a double range-separated hybrid. An even number of electrons was relaxed without spin, and then tested for a lower magnetic state in r²SCAN, but in the hybrids only at saddles with a narrow gap. \"HSE06, relaxed\" is no single point, but has each structure converged again in HSE06. At each charge DFT relaxed starting structures about the site, and for a full shell that stayed there a learned potential proposed more. The lowest form at the site was taken, which needn't be the lowest in the cell. Where hops were searched, it then settled, step by step, into any lower minimum that it reaches with its electrons kept, either over less than 0.2 eV or, if that minimum is no hop away, by a way no higher than its lowest hop. Values are for the settled form unless they say otherwise. A vacancy lies at that O site of the perfect film which is left over when all O are matched to those by the least movement, so it can move while trapped electrons stay on some of the same metals. An ionised one often settles at another site, and its main level then includes that move. Annealing, which wasn't done, would let an ionised one find lower sites and the glass close up further about it, and so raise its levels. A formation energy has the Fermi level at the conduction edge, counts O from ½O₂ and H from ½H₂ at rest, and has Kumagai and Oba's correction for a charge's images. A level (q/q′) is the Fermi level at which those charges tie. Levels are counted from the same method's conduction edge in the perfect cell, with its atoms at rest, so a negative one is in the gap and a positive one in the band. That edge is at Γ, from a 2×2×2 mesh. Electrons that spread over more than a quarter of the atoms are the band's, and give no value. Atoms' shares and charges, lengths and harmonic wavenumbers are r²SCAN's. A free energy adds the ideal gas and three modes for each atom that comes or goes, and no other change in the film's vibrations or edges. To see whether the glass itself had relaxed, each full shell's form was undone, with any missing O put back in the best of up to 25 holes. A form one hop away wasn't, and may include such a gain. It's the end of one of the lowest few hops, and others may end lower. In, Ga and Zn count as bonded to O within 2.65, 2.35 and 2.5 Å, and to H within 2.45, 2.2 and 2.25. A bond to O is broken or made if it passes that by 0.15 Å on both sides. Coordinates are in Å from the O, the vacant site, the H or the middle of two H.", "film's_making": "The film is modelled by 7 cubic, periodic and stoichiometric cells of 153 atoms, with no surface and no hydrogen of their own. A learned potential cooled each from a melt, at 30 K/ps from 1,900 to 700 K, at no pressure. Most compositions were cooled more slowly, but those like this one then tend to crystallise. 3 more of this film's cells were dropped for beginning to crystallise. r²SCAN relaxed the cells to zero pressure, though a cube keeps a shear stress of about 1 GPa, and aged them: it put a vacancy (neutral, and +2) or a proton at each O, or a hydride beside each metal atom, relaxed, undid that and relaxed again, and kept any form that was over 0.04 eV lower with no O–O or metal–metal bond. A wider search can still find lower ones. A sputtered or ALD film isn't made so, and its structure may differ.", "known_errors": "At 34 sites r²SCAN's search was repeated with twice the effort and another seed. Of their 60 forms, 49 kept their energy within 0.05 eV. Seven came out lower, by up to 0.4 eV (about 30% of r²SCAN's gap), and four higher, by up to 0.75. Forms in five compositions were relaxed again in cells eight times as large, in r²SCAN at the lower cutoff and with no new search. Some bare vacancies then gave their electrons to the band, and fell by 0.4 to 1.5 eV (30% of r²SCAN's gap or more), so the small cell can hold forms that a film wouldn't. They were all three neutral ones whose filled level lay within 0.3 eV of the conduction edge, three of 13 from there to 0.7, and seven of nine at +1 within 0.6, but none of 13 deeper forms. With electrons kept at the defect, 39 levels moved by 0.05 eV (root mean square; 4% of that gap), and 81 formation energies by 0.06, but 20 others, in which more than five atoms move over 0.5 Å, by 0.18 (15%). At the same structures, 16 r²SCAN levels differed in VASP by 0.04 eV, and 40 formation energies by 0.07 (root mean squares; 3 and 5% of the gap). From each method's conduction edge, 29 levels lay on average 0.57 eV higher in r²SCAN than in the RPA with G₀W₀'s edge, and 0.40 higher in HSE06 (19 and 14% of G₀W₀'s gap). DD-PBE0's and HISS's differed from the RPA's by 2 and 5% of it (root mean squares), though their gaps are 17% wider. Where the ionised vacancy barely stays at its site, how far it settles depends on the search. ", "lab_check": "We found no measured thermodynamic level or formation energy of this defect in an amorphous film, so those and their trends with composition are unchecked. In crystalline ZnO, each method makes the vacancy deep, with no stable +1 charge, as is observed. Its filled level's depth there was 32% (1.0 eV) less than its absorption peak's energy in HSE06, which misses our bar of 0.8 eV, and 9 to 11% less in DD-PBE0 and HISS. With no bar set, 53 neutral vacancies' filled levels in amorphous InGaZnO₄ were compared with the mean optical depths of states in two sorts of transistor, which were put down to vacancies only by comparison with DFT. On average HSE06's were 17 and 31% too shallow, DD-PBE0's 36 and 13% too deep, and HISS's within 15%. HSE06's gap of amorphous InGaZnO₄ is 21% under measured ones, and DD-PBE0's and HISS's are 8 to 9% over.", "cell": {"atoms": "In18 Zn54 O81", "side_Å": 12.39, "film's_density_g/cm³": 6.03}, "site": "cell 3, site 128 (InZn3), an O that was chosen at random, apart from its cell's others", "that_O_in_the_perfect_film": {"its_metals_(and_how_many_O_each_has)": "Zn at 1.94 Å (4 O), Zn at 1.96 Å (4 O), Zn at 2.03 Å (4 O), In at 2.19 Å (5 O)", "Bader_charge_e": -1.28, "electron's_potential_energy_over_the_mean_at_O_eV": -0.5, "atoms_within_3.5_Å_xyz": "O 0.00 0.00 0.00; Zn 0.39 1.65 0.95; Zn 1.79 -0.70 -0.41; Zn -0.82 -1.49 1.12; In -0.97 0.51 -1.90; O -0.11 -1.31 -2.61; O -2.59 1.19 -0.76; O -1.03 1.74 2.36; O 0.67 -2.12 2.18; O 1.76 -2.71 -0.73; O -2.67 -1.04 1.67; In -2.82 1.11 1.40; O 2.21 2.07 1.50; O 2.65 -0.27 -2.12; O 3.09 -1.00 1.07; O -1.14 -3.25 0.24; O -0.01 2.07 -2.80"}, "cell's_gap_eV": {"r²SCAN": 0.96, "HSE06": 2.08, "DD-PBE0": 2.78, "HISS": 2.95, "HSE06, relaxed": 2.13}, "calculated_static_permittivity_in_the_correction": 13.3, "charges": [{"charge": "+2", "starting_structures": "30, of which 6 went to another place or bonding", "has_settled_at_another_O_site": {"its_metals_(and_how_many_O_each_has)": "Zn at 1.92 Å (4 O), Zn at 2.02 Å (5 O), Zn at 2.06 Å (4 O), In at 2.24 Å (5 O)", "Bader_charge_e": -1.27, "electron's_potential_energy_over_the_mean_at_O_eV": 0.08}, "from_the_chosen_site_Å": 4.36, "film's_change": {"furthest_move": "O by 3.07 Å", "move_over_0.5_Å": "4 O and 2 Zn", "bonds_broken": "1 In–O and 5 Zn–O", "bonds_made": "1 In–O and 7 Zn–O"}, "atoms_within_3.5_Å_xyz": "Zn -0.01 -1.87 0.21; O -1.76 -0.91 0.59; O 1.81 -1.46 1.07; In 1.60 0.36 2.04; Zn 1.41 1.56 -1.65; Zn -2.58 0.70 -0.39; O -1.87 2.19 0.59; Zn -1.69 -0.31 2.52; O 2.70 0.00 -1.42; O -0.22 0.90 2.91; O 0.83 -2.61 -1.43; O 2.37 1.88 1.00; O -0.05 1.43 -3.07", "formation_energy_eV": {"r²SCAN": 2.52, "HSE06": 2.77, "DD-PBE0": 3.41, "HISS": 3.96, "HSE06, relaxed": 2.81}, "of_which_the_images'_correction_in_r²SCAN_eV": 0.42, "a_lower_form_one_hop_away": {"hop": "the vacancy moves", "barrier_in_r²SCAN_eV": 0.95, "formation_energy_eV": {"r²SCAN": 2.08, "HSE06": 2.25, "DD-PBE0": 2.88, "HISS": 3.14, "HSE06, relaxed": 2.29}}, "formation_energy_at_the_chosen_site,_before_it_settles_eV": {"r²SCAN": 4.09, "HSE06": 4.41, "DD-PBE0": 5.05, "HISS": 5.64, "HSE06, relaxed": 4.43}}, {"charge": "+1", "starting_structures": "3, of which 1 gave electrons to the conduction band", "trapped_electrons": {"of_the_highest_filled_level": "Zn with 3 O has 18% (and gains 0.27 e), Zn with 4 O has 15% (and gains 0.21 e), Zn with 3 O has 4% (and gains 0.08 e)", "closest_of_those_metals": "Zn–Zn at 2.84 Å, against 3.05 in the perfect film"}, "film's_change": {"furthest_move": "O by 1.27 Å", "move_over_0.5_Å": "4 O and 1 Zn", "bonds_broken": "1 Zn–O", "bonds_made": "2 Zn–O"}, "trapped_electrons'_Kohn–Sham_level_eV": {"r²SCAN": -0.16, "HSE06": -0.6, "DD-PBE0": -1.24, "HISS": -1.04, "HSE06, relaxed": -1.02}, "formation_energy_eV": {"r²SCAN": 4.33, "HSE06": 4.47, "DD-PBE0": 4.81, "HISS": 5.41, "HSE06, relaxed": 4.44}, "of_which_the_images'_correction_in_r²SCAN_eV": 0.11}, {"charge": "0", "starting_structures": "35", "trapped_electrons": {"of_the_highest_filled_level": "Zn with 3 O has 13% (and gains 0.46 e), Zn with 3 O has 11% (and gains 0.36 e), In with 4 O has 8% (and gains 0.38 e)", "closest_of_those_metals": "Zn–Zn at 2.61 Å, against 3.05 in the perfect film"}, "film's_change": {"furthest_move": "Zn by 0.40 Å"}, "atoms_within_3.5_Å_xyz": "Zn 0.43 1.48 0.72; Zn 1.62 -0.58 -0.37; In -0.76 0.54 -1.74; Zn -0.98 -1.76 1.37; O -2.54 1.15 -0.76; O -0.11 -1.32 -2.58; O -0.94 1.65 2.25; O 0.64 -2.17 2.21; O 1.67 -2.61 -0.69; In -2.81 1.10 1.39; O 3.01 -0.97 1.05; O 2.59 -0.27 -2.09; O 2.18 2.07 1.47; O -2.72 -1.06 1.68; O 0.14 3.46 0.19", "trapped_electrons'_Kohn–Sham_level_eV": {"r²SCAN": -0.75, "HSE06": -1.45, "DD-PBE0": -2.12, "HISS": -2.03, "HSE06, relaxed": -1.43}, "formation_energy_eV": {"r²SCAN": 4.03, "HSE06": 3.88, "DD-PBE0": 3.9, "HISS": 4.35, "HSE06, relaxed": 3.87}, "a_lower_form_one_hop_away": {"hop": "the vacancy moves", "barrier_in_r²SCAN_eV": 1.2, "formation_energy_eV": {"r²SCAN": 3.85, "HSE06": 3.62, "DD-PBE0": 3.63, "HISS": 4.06, "HSE06, relaxed": 3.61}}}], "level_(+2/0)_from_the_conduction_edge_eV": {"r²SCAN": 0.75, "HSE06": 0.56, "DD-PBE0": 0.24, "HISS": 0.2, "HSE06, relaxed": 0.53}, "that_level_with_the_lower_forms_one_hop_away_eV": {"r²SCAN": 0.89, "HSE06": 0.68, "DD-PBE0": 0.38, "HISS": 0.46, "HSE06, relaxed": 0.66}, "stable_charge_at_the_conduction_edge,_before_any_hop": {"r²SCAN": "+2", "HSE06": "+2", "DD-PBE0": "+2", "HISS": "+2", "HSE06, relaxed": "+2"}, "those_methods_agree_on_it": true, "levels_with_every_charge_at_the_chosen_site_eV": {"(+2/0)": {"r²SCAN": -0.03, "HSE06": -0.26, "DD-PBE0": -0.58, "HISS": -0.64, "HSE06, relaxed": -0.28}, "(+2/+1)": {"r²SCAN": 0.25, "HSE06": 0.06, "DD-PBE0": -0.24, "HISS": -0.23, "HSE06, relaxed": 0.01}, "(+1/0)": {"r²SCAN": -0.3, "HSE06": -0.58, "DD-PBE0": -0.91, "HISS": -1.06, "HSE06, relaxed": -0.57}}, "correlation_energy_U_there,_the_second_electron's_level_less_the_first's_eV": {"r²SCAN": -0.55, "HSE06": -0.64, "DD-PBE0": -0.66, "HISS": -0.83, "HSE06, relaxed": -0.58}, "notes": ["At charge +1, in r²SCAN and HSE06, the highest filled level lies over the conduction edge or within 0.6 eV of it, so in a larger cell the band may take its electrons."], "note_on_the_runs": "A run of rough relaxations has up to four, with the time of all and the steps of the longest.", "run_times": ["rough r²SCAN relaxations of a search, in our DFT code, 36 runs (152 to 153 atoms): 44 to 691 s each on 8 vCPUs (AMD EPYC, Intel Xeon).", "relaxations with a learned potential, and not DFT, 2 runs (152 atoms): 3 to 5 s each on one shared H100.", "r²SCAN relaxation and single point, in our DFT code, 4 runs (152 atoms): 127 to 231 s each on 8 vCPUs (AMD EPYC).", "single points in HSE06, DD-PBE0, HISS, with the search for lower states, in our DFT code, 5 runs (152 to 153 atoms): 33 to 77 s each on one H200.", "HSE06 relaxation and single point, in our DFT code, 5 runs (152 to 153 atoms): 17 to 38 s each on one H200.", "the molecule O₂ in each method, in our DFT code (2 atoms): 72 s on one H200.", "r²SCAN force constants by finite differences, in our DFT code (153 atoms): 150 s on 8 vCPUs (AMD EPYC).", "r²SCAN relaxation and single point, in our DFT code (153 atoms): 11 s on one H200.", "single points in r²SCAN, HSE06, DD-PBE0, HISS, with the search for lower states, in our DFT code (153 atoms): 92 s on one H200.", "single points in HSE06, with the search for lower states, in our DFT code (153 atoms): 29 s on one H200."]}